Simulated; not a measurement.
{"formula": "TiIr6Zn5", "space_group": "Cmmm", "property": "optical response and colour of a metal", "method": {"name": "r²SCAN", "program": "dft", "known_error": "In our tests on 21 metals, its reflectance near 633 nm missed the measured one by 4 percentage points in the median, but by 19 to 28 in copper, TiN and AuAl₂, and in an earlier test by 38 in VN."}, "notes": ["The spectrum is that of independent particles, without local fields or spin–orbit coupling. The free electrons' damping isn't calculated, but taken as 0.1 eV. The transitions between bands are smeared by 0.1 eV, and their lifetimes, which would smooth peaks and dips, are left out.", "A reflectance is a flat surface's at normal incidence, and the colour is that of its mirror reflection in daylight. They and ε are means over polarisations. The film is free-standing and has that mean ε, and the sunlight is AM1.5G. The sphere is far smaller than the wavelength, and a value for a range is a mean over photon energy. The dip is the lowest clear local minimum from 390 to 750 nm, and its place is only rough.", "The lowest plasmon is taken as the first energy at which ε₁ rises through zero with an ε₂ under 2, or under 5 if that zero is sharp. The strongest peak of energy loss can lie far higher. Over 8 eV ε₁ often grazes zero, so the plasmon can be many eV wide, and another zero could have counted. Its energy hasn't been tested against measurement."], "structure": {"cell": {"a": 4.26, "b": 12.753, "c": 6.048}, "sites": [["Ti", "2a", 0, 0, 0], ["Ir", "4l", 0, 0.5, 0.2518], ["Ir", "8n", 0, 0.1674, 0.2504], ["Zn", "2d", 0, 0, 0.5], ["Zn", "4i", 0, 0.3339, 0], ["Zn", "4j", 0, 0.3342, 0.5]], "relaxed_in": "r²SCAN", "starting_structure": "a guess, made by putting other elements into a known structure and scaling its cell"}, "values": {"unscreened_plasma_energy_of_free_electrons_eV": 5.78, "least_unscreened_plasma_energy_over_polarisations_eV": 5.5, "polarisation_of_plasmon_and_onset": "along a", "lowest_plasmon_eV": 20.06, "interband_onset_eV": null, "reflectance_percent": {"450 nm": 51, "550 nm": 47, "633 nm": 45, "650 nm": 45}, "permittivity_at_633_nm": {"ε1": 5.1, "ε2": 15}, "dip_in_reflectance": {"wavelength_nm": 650, "reflectance_percent": 45}, "interband_ε2": {"0.5 eV": 60, "0.75 eV": 32, "1 eV": 16, "1.25 eV": 13, "1.5 eV": 12, "2 eV": 15, "3 eV": 19, "5 eV": 7.1}, "colour_CIELAB": {"L*": 74, "a*": 0, "b*": -5, "C*": 5}, "sunlight_absorbed_by_an_opaque_piece_percent": 41, "daylight_through_a_10_nm_film_percent": 26, "width_of_hyperbolic_range_eV": 0.0, "absorption_of_a_small_sphere_in_water_um2_per_um3": {"400 to 700 nm": 12, "700 to 1350 nm": 7.9}, "mean_interband_ε2_from_800_to_2500_nm": 23}, "ground_state": {"method": "r²SCAN", "program": "dft", "energy_above_hull_meV_per_atom": 42, "magnetic_order": "none"}, "notes_on_the_results": {"notes": ["The free electrons' plasma energy is 5.78 eV (6.3 along a, 5.5 along b and 5.6 along c). The plasmon is given for light polarised along a, where the crystal conducts best. That polarisation's ε₁ first rises through zero at 1.67 eV, but with an ε₂ of 13 that is too damped to count as a plasmon. The lowest zero that is sharp, or has little loss, is the plasmon at 20.06 eV.", "Up to 8 eV, the mean ε₂ of the transitions between bands has a local peak of 21 at 2.8 eV. For light polarised along a, the ε₂ of the transitions between bands is already over 1 at 0.3 eV, the lowest energy that is looked at, so no onset is given. A clear window, in which it stays under 1 just above the plasmon, is looked for only where the plasmon lies under 5 eV.", "At 633 nm, depending on the polarisation, it reflects 43% along a, 47% along b and 45% along c, a contrast of 4 points.", "Between 0.5 and 5 eV, a small sphere of it in water absorbs with its most prominent peak at 1.49 eV, where its cross-section for each volume is 12 μm² per μm³ and ε is −2.3 + 11i for the polarisation that absorbs most. By 5 eV that cross-section has risen further, to 72. The sphere's plasmon needs ε₁ near −3.5 and a small ε₂.", "From 7.66 eV to 8 eV, the highest that is looked at, ε₁ is negative for one polarisation and positive for another, and that is the widest of several such stretches. But to count as hyperbolic it has to be larger in size than ε₂ in both, and no such range is 0.05 eV wide. Within that stretch it comes nearest at 7.96 eV, where ε is 0.24 + 5.0i along a, −0.23 + 4.8i along b and −0.14 + 5.0i along c."]}, "run_times": {"this_property": ["r²SCAN single point with independent-particle optics (12 atoms, 360 k-points, 180-point k-mesh for the optics, 176 bands, k·p interpolation between the k-points): 1.7 min on 4 vCPUs (AMD EPYC)."]}}